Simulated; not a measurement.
{"formula": "Cs2MnSe3", "space_group": "Cmcm", "property": "orbital make-up of the electronic states", "method": {"name": "r²SCAN+rVV10, with Löwdin's projections of the states", "program": "our DFT code", "known_error": "In our tests on 61 crystals, our DFT code and VASP agreed within 0.05 eV on a centre and 1 point on a share nine times in ten, but another choice of orbitals often changes a share by 10 to 60% of itself, and typically moves a centre by 0.1 eV, or by 0.3 for an early metal's d and 0.7 for a metal's p."}, "notes": ["Our DFT code projects the states on free atoms' orbitals, made orthogonal by Löwdin's method, and our own script averages over energy, so counts and shares are approximate.", "A shell's centre is the mean energy of the middle 80% of its filled states, over all its element's atoms, and its marks are the means around their 10% and 90% points. Its count includes its share of the bonds, so a formally empty shell has one too.", "Energies are from the Fermi level, and states are counted down to −12 eV, or −17 for Cs 5p and Se 4p. A shell may have gaps between its marks, so its centre is a mean and needn't be a level. Weight in a distant band can pull a mark far out, and the centre too.", "Densities of states are of both spins, and are converged to about 5%, except beside narrow peaks and in dips. Those at the Fermi level are averaged over about 0.1 eV, so beside a steep edge they take in its tail.", "The empty d shell of Cs isn't projected on, though those of Ca, Sr and Ba are. So the other atoms' figures take in part of that weight, and can read up to about a fifth higher than they would beside one of those three.", "The rest of the states lies in shells that aren't named, such as most elements' outer s, or in no orbital, as between the atoms. Most metals' empty p shells aren't projected on, so their neighbours' counts and shares take in part of that weight.", "These states are calculated without spin–orbit coupling, which would split Cs 5p and Se 4p.", "The remaining notes are on the crystal's structure and ground state.", "r²SCAN+rVV10 can give a metal moments that are too large, or that the real one lacks, and can choose the wrong order."], "caution": "The crystal's structure or ground state is in some doubt; see the notes after the results.", "structure": {"cell": {"a": 12.859, "b": 9.388, "c": 6.582}, "sites": [["Cs", "8g", 0.1506, 0.16, 0.25], ["Mn", "4c", 0, 0.5705, 0.25], ["Se", "4c", 0, 0.8241, 0.25], ["Se", "8e", 0.3706, 0, 0]], "relaxed_in": "r²SCAN+rVV10", "starting_structure": "a calculated one from the Alexandria database"}, "values": {"filled_shells": {"Cs 5p": {"electrons_per_atom": 6.0, "centre_eV": -8.54, "lower_mark_eV": -8.9, "upper_mark_eV": -8.3}, "Mn 3d": {"electrons_per_atom": 5.4, "centre_eV": -3.01, "lower_mark_eV": -4.2, "upper_mark_eV": -1.2}, "Se 4p": {"electrons_per_atom": 4.9, "centre_eV": -2.07, "lower_mark_eV": -4.2, "upper_mark_eV": -0.5}}, "states_at_the_fermi_level_per_eV_per_atom": 0.093, "mean_states_per_eV_per_atom_in_ranges_from_the_fermi_level": {"−1.5 to 0 eV": 0.72, "−0.3 to 0 eV": 0.4, "0 to 0.3 eV": 0.13, "0 to 1.5 eV": 0.21}, "shares_at_the_fermi_level_percent": {"Se 4p": 75, "Mn 3d": 19, "the rest": 6}, "states_at_the_fermi_level_per_eV_per_atom_of_its_element": {"Mn 3d": 0.11, "Se 4p": 0.14}}, "ground_state": {"method": "r²SCAN+rVV10", "program": "our DFT code", "energy_above_hull_meV_per_atom": 66, "magnetic_order": "ferromagnetic", "kind_of_order_is_decided_in_this_method": false}, "notes_on_the_results": {"notes": ["Within 1.5 eV of the Fermi level the density of states, per eV and atom and averaged over about 0.1 eV, is highest (1.23) at −0.55 eV. It stays above half of that from −0.97 to −0.23 eV. Within 1.5 eV of the Fermi level it is lowest (0.068) at +0.05 eV.", "The remaining notes are on the crystal's structure and ground state.", "The magnetic order is undecided, since the lowest states are too close to rank with confidence.", "The ground state's bands, in r²SCAN+rVV10, touch or overlap only slightly, and that functional can close a real gap."]}, "run_times": {"this_property": ["Our DFT code, r²SCAN+rVV10 single point with density of states (12 atoms, 150 k-points, 810-point k-mesh for the density of states, spin-polarised): 2.2 min on 16 vCPUs (Intel Xeon)."]}}